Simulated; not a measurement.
{"formula": "Zn2Si2AsP3", "space_group": "C2", "property": "point defect", "of": {"defect": "Cr on Zn's site"}, "method": {"name": "r²SCAN supercell at one k-point, searched from several starting structures in PBEsol, corrected for its size, and set against HSE06's band edges", "program": "VASP 6.6.1, with our DFT code for the band edges and the permittivity, and pydefect 0.10.1 for the correction", "known_error": "Twenty-nine levels of Ti to Cu, nearly all in tetrahedral semiconductors, were 0.2 eV from measured ones on average, but both in gaps of over 3.5 eV were 0.8 too high; formation energies were 0.5 eV off for Schottky and Frenkel pairs, nearly all in halides, and a like calculation of neutral oxygen vacancies was 0.8 eV off."}, "notes": ["Charges from +4 to −2 were calculated, in a supercell of 48 atoms whose images lie 10.1 Å apart. There, at one k-point, VASP relaxed 36 defect structures with PBEsol, and then, with r²SCAN, the best at each charge that the defect held. A relaxation stops, often at its first step in the second functional, once it is predicted to gain under 4 meV more in the first or 8 meV in the second, and that gain is counted. One that runs out of steps may have up to 50 meV left. The size correction (after Kumagai and Oba) uses a static permittivity of 11.5 to 11.6 by axis.", "Where Cr has a partly filled d or f shell, its levels are less sure, since r²SCAN misplaces such a shell.", "Only the nearest neighbours are listed, so longer bonds may be left out.", "The remaining notes are on the crystal's structure and ground state.", "The gap in r²SCAN is typically 20 to 30% too narrow, by our tests."], "caution": "Some of these results are doubtful; see the notes after them.", "structure": {"cell": {"a": 11.867, "b": 5.424, "c": 5.443, "beta": 116.99}, "sites": [["Zn", "4c", 0.1287, 0, 0.8704], ["Si", "4c", 0.1269, 0.5136, 0.3824], ["As", "2a", 0, 0.2698, 0], ["P", "2b", 0, 0.7427, 0.5], ["P", "4c", 0.2499, 0.7595, 0.268]], "relaxed_in": "r²SCAN", "starting_structure": "a calculated one from the Materials Project"}, "values": {"host_band_gap_eV": 1.9, "stable_charges": [1, 0, -1], "transition_levels": [{"charges": "+1/0", "above_valence_band_eV": 0.54, "below_conduction_band_eV": 1.36}, {"charges": "0/-1", "above_valence_band_eV": 1.39, "below_conduction_band_eV": 0.51}], "formation_energy_with_fermi_level_at_valence_band_top_eV": {"+2": 0.57, "+1": 0.5, "0": 1.04, "-1": 2.43}, "formation_energy_with_fermi_level_in_mid_gap_eV": 1.04, "growth_for_these_energies": {"favours_the_defect": "most", "chemical_potentials_from_elements_at_0_K_eV": {"Cr": -0.7, "Zn": -0.67}, "in_equilibrium_with": ["solid ZnSiP₂ from the Materials Project", "solid SiAs (structure by analogy)", "solid CrP from the Materials Project"]}, "unpaired_electrons": {"+1": 3, "0": 4, "-1": 5}, "capture_of_a_carrier": {"charge_before": 1, "captures": "electron", "zero_phonon_line_eV": 1.36, "relaxation_energy_eV": 0.12, "mean_phonon_energy_meV": 39, "huang_rhys_factor": 3.0, "classical_barrier_to_nonradiative_capture_eV": 3.28, "emission_peak_if_radiative_eV": 1.24, "emission_width_at_300_K_eV": 0.2}}, "ground_state": {"method": "r²SCAN", "program": "our DFT code", "energy_above_hull_meV_per_atom": 4, "magnetic_order": "none"}, "notes_on_the_results": {"notes": ["Aligned by the mean electrostatic potential, HSE06's valence-band top lies 0.30 eV below r²SCAN's, and its conduction-band bottom 0.10 eV above r²SCAN's, whose gap is 1.50 eV with the supercell's settings. Unless it is said below, a deep level stays put while those edges move, so its depth changes by that edge's shift.", "At a charge of +1, with three unpaired electrons and 87% of the atoms' spin on one Cr, it has 3 P at 2.36 to 2.39 Å and 1 As at 2.48 Å, where Zn had 3 P at 2.37 Å and 1 As at 2.44 Å. At a charge of 0, with four unpaired electrons and 91% of the atoms' spin on one Cr, it has 3 P at 2.38 to 2.41 Å and 1 As at 2.49 Å, where Zn had 3 P at 2.37 Å and 1 As at 2.44 Å. At a charge of −1, with five unpaired electrons and 90% of the atoms' spin on one Cr, it has 3 P at 2.40 Å and 1 As at 2.50 Å, where Zn had 3 P at 2.37 Å and 1 As at 2.44 Å.", "These energies put the crystal 4 meV per atom above its competing phases, which is within the functional's error, so the chemical potentials are those at which those phases coexist.", "At a charge of +1 the defect can capture an electron from the conduction-band bottom, which frees 1.36 eV. The atoms then move, by 1.3 amu^½ Å in mass-weighted distance, and give 0.12 eV to phonons, so the emission peaks at 1.24 eV. Of that relaxation, 0.03 eV is the correction for the cell's size, mostly for the ions' polarisation beyond it. The motion and its forces are only those within the cell. By the forces that set off that motion, the phonons' mean energy is 39 meV, and so the Huang–Rhys factor is 3.0. That makes the band 0.16 eV wide at half its height in the cold, and 0.20 eV at 300 K. The two states' parabolas cross 3.3 eV up, which is the classical barrier to capture without light. Any error in HSE06's gap passes into these energies. Stiff modes rule the phonons' mean energy, so the Huang–Rhys factor is a lower bound. This isn't the light of a transition within Cr's own d or f shells, which wasn't calculated. In our tests in GaN, this method's emission peaks were 0.15 to 0.9 eV too low.", "With the Fermi level at the valence-band top, the formation energy is 3.02 eV at a charge of +4. By these runs that charge is never stable, and in a larger cell the defect may not keep it."]}, "run_times": {"this_property": ["Our DFT code, r²SCAN single point (8 atoms, 60 k-points): 5 s on 4 vCPUs (Intel Xeon).", "Our DFT code, HSE06 single point with band energies (8 atoms, 5×5×5 k-mesh, bands at 3 k-points): 59 s on 16 vCPUs (Intel Xeon).", "Our DFT code, r²SCAN single point with band energies (8 atoms, 128 k-points, bands at 4 k-points): 8 s on 4 vCPUs (Intel Xeon).", "Our DFT code, r²SCAN DFPT Γ-point phonons, permittivity and Born charges with their ground state (8 atoms, 128 k-points, 320-point k-mesh for the field's response in a reduced basis): 3.0 min on 16 vCPUs (Intel Xeon).", "pydefect, finite-size charge corrections, 35 runs: 1 to 3 s each on 4 vCPUs, summing to 70 s.", "Its runs, timed or not, include those on the perfect crystal, and any on an element, but not those behind its hull of competing phases."]}}